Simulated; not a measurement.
{"formula": "Rb3Pr2NdO6", "space_group": "C2/m", "property": "refractive index and optical absorption", "method": {"name": "r²SCAN by independent particles, moved to HSE06's gap, without excitons, local fields, phonons or spin–orbit coupling", "program": "our DFT code", "known_error": "We have no test with 4f electrons held in the core, and in our tests on 54 other crystals with direct gaps over 1.2 eV, it missed the refractive index measured below the gap by 3% on average."}, "notes": ["The 4f electrons of Pr and Nd are held in the core, so every transition from or to them is missing, and the real crystal can absorb light below these onsets.", "Coordinates of k are in the reciprocal axes of the conventional cell.", "The remaining notes are on the crystal's structure and ground state.", "Pr and Nd are calculated as trivalent, with their 4f electrons held in the core, so those moments and levels are left out. Their PAW files are pslibrary's, regenerated with an added f projector that was set by agreement with VASP.", "Pr's filled 4f level can really lie above the anions' bands, and narrow the gap greatly.", "The gap in r²SCAN is usually too narrow, unless a real 4f level lies inside it."], "values": {"refractive_index_at_long_wavelengths": 1.86, "electronic_permittivity": 3.46, "refractive_index_at_589_nm": 1.89, "refractive_index_at_589_nm_by_polarisation": {"perpendicular to the ab plane": 1.83, "along a": 1.92, "along b": 1.92}, "birefringence_at_long_wavelengths": 0.084, "birefringence_at_589_nm": 0.091, "abbe_number": 35, "onset_of_direct_absorption_at_1_per_μm_eV": 4.86, "onset_above_band_gap_eV": 0.06, "onset_of_direct_absorption_at_10_per_μm_eV": 5.26, "direct_absorption_at_589_nm_per_μm": 0, "efficiency_of_an_ideal_solar_cell_0.5_μm_thick_by_direct_absorption_percent": 0.0}, "structure": {"cell": {"a": 6.36, "b": 11.016, "c": 6.902, "beta": 107.89}, "sites": [["Rb", "2a", 0, 0, 0], ["Rb", "4g", 0, 0.3336, 0], ["Pr", "4h", 0, 0.1667, 0.5], ["Nd", "2d", 0, 0.5, 0.5], ["O", "4i", 0.2303, 0, 0.6835], ["O", "8j", 0.2266, 0.3346, 0.6835]], "relaxed_in": "r²SCAN", "starting_structure": "a calculated one from the Alexandria database"}, "ground_state": {"method": "r²SCAN", "program": "our DFT code", "energy_above_hull_meV_per_atom": 0, "magnetic_order_without_4f_moments": "none"}, "notes_on_the_results": {"notes": ["Every transition is moved up by 1.00 eV, which makes the least direct gap 4.84 eV, as in HSE06. The band gap in HSE06 is 4.81 eV, and without phonons nothing is absorbed between the two.", "The transition across r²SCAN's least direct gap, at the zone-boundary point k = (0, 1, 0), is weak: its Kane energy 2|p|²/m is 0.74 eV, as a mean over polarisations. The first transition at that point whose mean Kane energy is 1 eV or more lies 2.33 eV higher.", "The polarisations' onsets lie close together: their spread, from where one reaches 1 per μm to where all do, is 0.04 eV.", "Up to 12 eV, the mean ε₂, smoothed by 0.1 eV, has peaks of 3.3 at 7.3 eV, 4.9 at 9.5 eV and 3.5 at 11.7 eV.", "The onsets share the error of HSE06's gap. In our tests on crystals other than halides to which it gave 4 to 6 eV, HSE06 missed 14 measured band gaps by 0.4 eV on average, nearly always too narrow, and 28 edges of absorption by as much, either way."]}, "run_times": {"this_property": ["Our DFT code, HSE06 single point with band energies (12 atoms, 3×3×3 k-mesh, bands at 6 k-points): 72 s on 16 vCPUs (Intel Xeon).", "Our DFT code, r²SCAN single point with independent-particle optics, 2 runs (12 atoms, 84 k-points): 20 s (1 k-point for the optics, 40 empty bands) and 7.7 min (61 empty bands, k·p interpolation between the k-points) on 4 vCPUs (Intel Xeon).", "Together these used 51 vCPU-minutes."]}}